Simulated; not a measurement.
{"formula": "Hf3RhIrCuAl3", "space_group": "P-6", "property": "Mössbauer parameters", "of": {"nucleus": "193Ir"}, "method": {"name": "r²SCAN", "program": "dft", "known_error": "These runs use's own PAW data, which differ from the ground state's."}, "notes": ["Spin–orbit coupling is left out, which can move the gradients at and beside Hf and Ir. In our tests it moved some heavy elements' by next to nothing, and Bi's in Bi₂Se₃ by over half."], "values": {"sites": {"Ir": {"isomer_shift_mm_per_s": 1.64, "quadrupole_splitting_mm_per_s": 6.39, "Vzz_1e21_V_per_m2": 41.4, "asymmetry": 0, "Vzz_axis": "along c"}}}, "structure": {"cell": {"a": 7.181, "c": 3.351}, "sites": [["Hf", "3j", 0.0672, 0.3332, 0], ["Rh", "1b", 0, 0, 0.5], ["Ir", "1d", "1/3", "2/3", 0.5], ["Cu", "1e", "2/3", "1/3", 0], ["Al", "3k", 0.41, 0.3327, 0.5]], "relaxed_in": "r²SCAN", "starting_structure": "a calculated one from the Open Quantum Materials Database"}, "ground_state": {"method": "r²SCAN", "program": "dft", "energy_above_hull_meV_per_atom": 8, "magnetic_order": "none"}, "notes_on_the_results": {"notes": ["The parameters are for atoms at rest. Velocities are for the γ ray of 73 keV. The splitting has the sign of eQVzz, for the ground level's tabulated quadrupole moment Q of +751 mb (Stone, IAEA, INDC(NDS)-0833, 2021).", "By Löwdin's projections in the DFT code, Ir's d orbitals hold 8.00 electrons, and dxy + dx²−y² − (dxz + dyz)/2 − dz² is +0.02, with z along the axis of Vzz. These counts move charge from anions to cations, so they compare only between sites with like neighbours, and to about 0.03 electron. A positive imbalance makes Vzz more positive, but uneven p orbitals, which aren't counted, often outweigh it.", "The isomer shift is against Ir metal, from the density at the nucleus by a straight line that is fitted to the measured shifts of 7 sites. So few sites make the known error itself unsure, and five of them are complex ions, which we calculated in salts of our own choice."]}, "run_times": {"this_property": ["r²SCAN single point with electric field gradients (9 atoms, 3,456 k-points): 3.6 min on 4 vCPUs (Intel Xeon).", "r²SCAN single point with electric field gradients on a coarser k-mesh as a check (9 atoms, 1,425 k-points): 64 s on 4 vCPUs (Intel Xeon).", "r²SCAN single point (9 atoms, 735 k-points): 46 s on 4 vCPUs (AMD EPYC).", "Together these used 22 vCPU-minutes."]}}